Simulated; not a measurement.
{"formula": "C16H12O5Zn", "space_group": "P2/c", "property": "refractive index and optical absorption", "method": {"name": "r²SCAN+rVV10 by independent particles, moved to HSE06's gap, without excitons, local fields, phonons or spin–orbit coupling", "program": "dft", "known_error": "In our tests on 54 crystals with direct gaps over 1.2 eV, it missed the refractive index measured below the gap by 3% on average, while Abbe numbers were about a quarter too high, and absorption near the edge was often only half the measured."}, "notes": ["Local fields, which are strong in a molecule or a molecular ion, would lower the index most along its bonds, and can halve the birefringence, though they hardly changed a carbonate's.", "The onsets share the error of HSE06's gap. In our tests on 150 semiconductors to which it gave 1 to 4 eV, HSE06 missed the measured gap by 0.3 eV on average, and was up to about 1 eV too narrow in ionic ones.", "Coordinates of k are in the reciprocal axes of the conventional cell.", "The remaining notes are on the crystal's structure and ground state.", "The gap in r²SCAN+rVV10 is typically 20 to 30% too narrow, by our tests."], "values": {"refractive_index_at_long_wavelengths": 1.96, "electronic_permittivity": 3.82, "refractive_index_at_589_nm": 2.17, "refractive_index_at_589_nm_by_polarisation": {"nearly perpendicular to the ab plane": 1.62, "along b": 2.15, "at 5° from a": 2.62}, "birefringence_at_long_wavelengths": 0.651, "birefringence_at_589_nm": 1.005, "abbe_number": null, "onset_of_direct_absorption_at_1_per_μm_eV": 2.75, "onset_above_band_gap_eV": 0.09, "onset_of_direct_absorption_at_10_per_μm_eV": 2.78, "direct_absorption_at_589_nm_per_μm": 0, "efficiency_of_an_ideal_solar_cell_0.5_μm_thick_by_direct_absorption_percent": 7.3}, "structure": {"cell": {"a": 14.733, "b": 6.33, "c": 7.013, "beta": 92.39}, "sites": [["Zn", "2e", 0, 0.1902, 0.25], ["H", "4g", 0.0268, 0.4035, 0.6565], ["H", "4g", 0.1728, 0.4626, 0.4507], ["H", "4g", 0.2834, 0.1146, 0.179], ["H", "4g", 0.3264, 0.3963, 0.9164], ["H", "4g", 0.4389, 0.0238, 0.6421], ["H", "4g", 0.4604, 0.2835, 0.9467], ["C", "4g", 0.1253, 0.083, 0.5916], ["C", "4g", 0.2184, 0.1659, 0.569], ["C", "4g", 0.2315, 0.3682, 0.4943], ["C", "4g", 0.2938, 0.0421, 0.6217], ["C", "4g", 0.3181, 0.4467, 0.4751], ["C", "4g", 0.3804, 0.1204, 0.6005], ["C", "4g", 0.3948, 0.3248, 0.5295], ["C", "4g", 0.4874, 0.4006, 0.5202], ["O", "2e", 0, 0.5012, 0.25], ["O", "4g", 0.0572, 0.1936, 0.538], ["O", "4g", 0.1181, 0.0972, 0.1678]], "relaxed_in": "r²SCAN+rVV10", "starting_structure": "a measured one from the Crystallography Open Database"}, "ground_state": {"method": "r²SCAN+rVV10", "program": "dft", "energy_above_hull_meV_per_atom": 159, "magnetic_order": "none"}, "notes_on_the_results": {"notes": ["Every transition is moved up by 0.60 eV, which makes the least direct gap 2.75 eV, as in HSE06. The band gap in HSE06 is 2.66 eV, and without phonons nothing is absorbed between the two.", "The transition across r²SCAN+rVV10's least direct gap, at the zone-boundary point k = (0.5, 0.5, 0), is allowed: its Kane energy 2|p|²/m is 1.28 eV, as a mean over polarisations.", "Some polarisation reaches 1 per μm at 2.75 eV, and at 3.93 eV all of them do, a spread of 1.18 eV. The first polarisation lies at 9° from a and the last at 38° from a, 47° apart. In between, the strongest absorption falls back to 1.7 per μm, at 3.85 eV.", "Up to 10 eV, the mean ε₂, smoothed by 0.1 eV, has peaks of 6.4 at 3.2 eV, 1.2 at 4.9 eV, 3.7 at 6.0 eV and 1.6 at 7.6 eV.", "The mean index rises by 0.3389 from 656 to 486 nm, for an Abbe number of 3.5, which doesn't count, since the crystal absorbs at or near those wavelengths.", "Sunlight (AM1.5G) offers 4.4 mA/cm² above the band gap of 2.66 eV, of which a film 500 nm thick on a mirror, with no reflection at its front, absorbs 3.3 by direct transitions. With only the radiative loss of a perfect absorber with that gap, a film's efficiency would be 7.3%."]}, "run_times": {"this_property": ["HSE06 single point with band energies (68 atoms, 18 k-points, bands at 6 k-points): 42 s on 32 vCPUs (AMD EPYC).", "r²SCAN+rVV10 single point with independent-particle optics (68 atoms, 24 k-points, 279 bands, k·p interpolation between the k-points): 46 s on 16 vCPUs (AMD EPYC).", "r²SCAN+rVV10 single point with independent-particle optics (68 atoms, 24 k-points, 1 k-point for the optics, 87 empty bands): 30 s on 16 vCPUs (AMD EPYC).", "Together these used 43 vCPU-minutes."]}}